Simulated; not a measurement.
{"formula": "Sr4MnRuO8", "space_group": "Cmmm", "property": "dielectric response", "method": {"name": "r²SCAN+U (U = 1.7 eV on Mn) finite displacements for the vibrations and the Born charges, by forces and Berry phases, and HSE06 perturbation theory for the electronic permittivity, at 0 K, in its magnetic order", "program": "dft", "known_error": "In our tests of this method on magnetic insulators in which HSE06 gave a value, most of them with a U, the electronic permittivity was typically 5% from the measured one (12 crystals, whose mean errors reached 10%), and the static one typically 7% (15, many measured at room temperature, whose mean errors reached 21%), but no tested crystal had a moment on a 4d or 5d metal."}, "notes": ["Perturbation theory here doesn't take r²SCAN with spin, so the electronic permittivity is HSE06's, on the same structure.", "The indices and the reflectance, at normal incidence, hold well below the gap and above the vibrations, and the polarisability is by Clausius and Mossotti's relation. A single permittivity is a mean over directions, and the single index and the reflectance follow from the mean electronic permittivity. The principal indices are listed lowest first, and the birefringence is their spread.", "Tensors have x along a and y in the plane of a and b, and a Born tensor is that of the atom at its site's listed position, with a row for each direction of the field. An element's sites are numbered in the structure's order.", "The listed frequencies are harmonic, at Γ and transverse, with each degenerate set given once. Stability away from Γ wasn't calculated.", "The remaining notes are on the crystal's structure and ground state.", "r²SCAN+U can choose the wrong magnetic order, or give one to a crystal that really has none."], "caution": "Some of these results are doubtful; see the notes after them.", "values": {"static_permittivity": 20.8, "electronic_permittivity": 4.68, "ionic_permittivity": 16.1, "refractive_index": 2.16, "principal_refractive_indices": [2.131, 2.178, 2.182], "birefringence": 0.052, "reflectance_below_the_gap": 0.135, "electronic_polarisability_Å3_per_formula_unit": 25.3, "static_permittivity_tensor": [[24.0, 0, 0], [0, 14.4, 0], [0, 0, 23.9]], "electronic_permittivity_tensor": [[4.75, 0, 0], [0, 4.54, 0], [0, 0, 4.76]], "born_charges_e": [{"site": "Sr1", "mean": 2.5, "tensor": [[2.07, 0, 0], [0, 2.72, 0], [0, 0, 2.71]]}, {"site": "Sr2", "mean": 2.54, "tensor": [[2.72, 0, 0], [0, 2.82, 0], [0, 0, 2.07]]}, {"site": "Mn", "mean": 4.16, "tensor": [[4.51, 0, 0], [0, 3.42, 0], [0, 0, 4.55]]}, {"site": "Ru", "mean": 6.56, "tensor": [[7.19, 0, 0], [0, 5.29, 0], [0, 0, 7.2]]}, {"site": "O1", "mean": -2.47, "tensor": [[-2.02, 0, 0], [0, -3.4, 0], [0, 0, -2.0]]}, {"site": "O2", "mean": -2.39, "tensor": [[-1.63, 0, 0], [0, -3.89, 0], [0, 0, -1.64]]}, {"site": "O3", "mean": -2.77, "tensor": [[-3.5, 0, -1.25], [0, -1.3, 0], [-1.23, 0, -3.5]]}], "infrared_active_frequencies_cm-1": [108, 126, 139, 140, 141, 199, 202, 202, 225, 246, 257, 281, 281, 330, 373, 383, 472, 502, 622, 622], "permittivity_that_each_adds": [0.01, 0.17, 1.51, 0.0, 1.41, 2.09, 0.95, 2.35, 0.69, 0.41, 0.32, 1.66, 1.63, 0.92, 0.0, 0.0, 0.69, 0.29, 0.48, 0.48], "other_optical_frequencies_cm-1": [54, 86, 110, 111, 112, 141, 174, 193, 207, 219, 254, 255, 365, 375, 418, 504, 537, 575, 762], "highest_polar_longitudinal_frequency_cm-1": 752}, "structure": {"cell": {"a": 5.573, "b": 12.382, "c": 5.572}, "sites": [["Sr", "4i", 0, 0.3553, 0], ["Sr", "4j", 0, 0.1423, 0.5], ["Mn", "2a", 0, 0, 0], ["Ru", "2c", 0.5, 0, 0.5], ["O", "4i", 0, 0.1567, 0], ["O", "4j", 0, 0.3391, 0.5], ["O", "8o", 0.2559, 0, 0.256]], "relaxed_in": "r²SCAN+U (U = 1.7 eV on Mn)", "starting_structure": "a calculated one from the Materials Project"}, "ground_state": {"method": "r²SCAN+U", "program": "dft", "energy_above_hull_meV_per_atom": 0, "magnetic_order": "antiferromagnetic", "kind_of_order_is_decided_in_this_method": false}, "notes_on_the_results": {"notes": ["Of the 16.1 that the ions add to the mean permittivity, 2.35 comes from the vibration at 202 cm⁻¹ (kinetic energy 85% O), 2.09 from that at 199 cm⁻¹ (80% O and 12% Mn) and 1.66 from that at 281 cm⁻¹ (59% O, 25% Mn and 15% Ru). The lowest vibration that adds 0.1 or more is at 126 cm⁻¹ (78% Sr and 11% O), and adds 0.17. The polar vibrations' mean frequency, weighted by what each adds and taken over inverse squares, is 207 cm⁻¹.", "The lowest optical vibration's kinetic energy is 68% O and 32% Sr, and the highest one's 100% O.", "Where the gap without exact exchange is narrow or closed, as it is here, HSE06's electronic permittivity can be far off.", "Whether it has a gap depends on its magnetic state, since it is a metal in at least one other that was tried.", "The structure's symmetry forbids piezoelectricity.", "A comparison in PBEsol, with a U of 3.9 eV on Mn and 3.5 eV on Ru, on the crystal relaxed again, gave no result. One of its runs stopped before its end. That relaxation, and any run in PBEsol with phonons or Berry phases, count in this record's times, but not in its values.", "The remaining notes are on the crystal's structure and ground state.", "The magnetic order is undecided, since the lowest states are too close to rank with confidence.", "The gap depends on the order: in r²SCAN+U and on the same k-points, another state, with a net moment of 1.0 μB per formula unit, has a gap that is 0.10 eV narrower.", "The crystal has moments on Ru, which has no U, and in our tests on such compounds the gap in r²SCAN+U was typically a third of HSE06's.", "The ground state leaves out spin–orbit coupling, which is strong on Ru, and can change or remove the moments, and with them the order and any gap."]}, "run_times": {"this_property": ["r²SCAN+U finite-difference Γ-point phonons with their ground state (28 atoms, 100 k-points, spin-polarised): 21 min on 16 vCPUs (Intel Xeon).", "r²SCAN+U single point with Berry-phase polarisation, 21 runs (28 atoms, 147 k-points, spin-polarised): 31 s to 2.6 min each on 16 vCPUs (Intel Xeon), summing to 32 min.", "HSE06 single point (28 atoms, 24 k-points, spin-polarised): 9.8 min on 16 vCPUs (Intel Xeon).", "HSE06 DFPT permittivity and Born charges with their ground state (28 atoms, 24 k-points, spin-polarised): 51 min on 32 vCPUs (Intel Xeon).", "PBEsol+U single point, 6 runs (28 atoms, 24 k-points, spin-polarised): 20 to 26 s each on 4 vCPUs (AMD EPYC), summing to 2.3 min.", "PBEsol+U single point, 2 runs (28 atoms, spin-polarised): 13 s (100 k-points) and 16 s (128 k-points) on 16 vCPUs (AMD EPYC).", "PBEsol+U search for the lowest filling of the orbitals (28 atoms, 8 k-points, spin-polarised, light settings): 13 s on 4 vCPUs (AMD EPYC).", "PBEsol+U relaxation (28 atoms, 60 k-points, spin-polarised, 5 steps): 22 s on 16 vCPUs (AMD EPYC).", "PBEsol+U single point with band energies, 3 runs (28 atoms, 100 k-points, spin-polarised): from 21 s (bands at 30 k-points) to 43 s (bands at 96 k-points) on 16 vCPUs (AMD EPYC), summing to 93 s.", "PBEsol+U DFPT Γ-point phonons, permittivity and Born charges with their ground state, unfinished (28 atoms, 100 k-points, spin-polarised): 94 min on 16 vCPUs (Intel Xeon).", "Together these used 70 vCPU-hours."]}}